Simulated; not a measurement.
{"fragment": "Ti(N(CH3)2)3Cp", "formula": "TiC11H23N3", "covered_by": "Si*, 16 in the cell, or 8.8 a nm²", "abbreviations": {"Cp": "cyclopentadienyl, C5H5"}, "face": "C54-TiSi₂(111)", "about": "Part of a network of reactions for the thermal atomic layer deposition of TiSi2 on itself. The slab was cut from the crystal at rev-vdW-DF2's lattice (a = 4.805, b = 8.267, c = 8.541 Å), and is 6.9 Å thick, with its lowest 42% of atoms held and Si outermost. In rev-vdW-DF2 it had the lowest surface energy of 26 endings of 9 low-index faces that aren't polar, each in its smallest cell, at chemical potentials midway between those of the film's equilibria with its two neighbouring solids. In rev-vdW-DF2's tests of this slab with Cl, CO and an adatom, a finer k-mesh than the energies' moved an energy of adsorption by up to 0.01 eV (1.1%), a wider cell (where the site was the same) by 0.006 eV (0.5%), and more held layers by 0.04 eV (3.5%), where the percentages are of those energies' mean size. The film is taken to be this form of the crystal, though it may grow in another, or be amorphous.", "method": "Plane-wave PAW DFT in our DFT code. rev-vdW-DF2 made the structures and vibrations, from starts that learned potentials proposed, and r²SCAN+rVV10, optB88-vdW and RPBE are single points on those structures. optB88-vdW is close kin to rev-vdW-DF2, so their agreement shows little. RPBE has no dispersion, so it binds large fragments too weakly, to the slab and to each other. A star marks what is adsorbed. Energies are electronic, with no zero-point energy unless they say so. PET-MAD ran with D3 dispersion. The slab is Ti32Si64, with its lowest 40 atoms held, in a cell of 1.82 nm² by 27.5 Å, with a dipole correction. Its k-mesh is 2×2 shifted for structures and 2×2 shifted for energies, which are extrapolated from a Gaussian smearing of 0.2 eV. Each energy had a search for lower electronic states. rev-vdW-DF2's also tested for a magnet, and the other methods have spin only where it found one. In a bond or a structure the slab's atoms are marked (s) and the layer's (l), and z is from the slab's highest atom under the layer alone. Atoms count as bonded within 1.22 times the sum of their covalent radii plus 0.1 Å, and hollows of different stacking aren't told apart. Wavenumbers are with the slab held still, so by the reduced mass the stretch of a bond to one of its atoms is too low, by up to about half where that atom is much the lighter. The layer is held still too, so the stretch of a heavy atom's bond to one of its light atoms can be several times too low. The layer serves as the surface. Its atoms stay near their places in the lowest arrangement found in which all touch the slab, and none of the slab's moves by over about 1.8 Å. Each energy is taken against that layer alone. Whatever the equation names is added to the whole layer. Whether such a layer would form, or last at a process's temperature, isn't tested here.", "the_layer_alone_in_rev-vdW-DF2": {"copies_by_their_bonds": {"Si to 2 Si and 1 Ti": 7, "Si to 4 Si and 2 Ti": 5, "Si to 2 Si and 2 Ti": 2, "Si to 3 Si and 2 Ti": 1, "Si to 1 Si and 1 Ti": 1}, "contacts_of_bonding_length_between_copies": {"Si–Si": 14}, "it_rebuilds_the_face": "It moves atoms of the slab by up to about 1.2 Å."}, "known_errors": ["Against 9 binding energies of H, O and small molecules on Ru, Rh and Ir, derived from measurements, the mean absolute error was 0.33 eV (29% of the mean size) in rev-vdW-DF2, 0.49 (43%) in r²SCAN+rVV10, 0.33 (29%) in optB88-vdW and 0.29 (25%) in RPBE. In rev-vdW-DF2, all of them were too strong. RPBE's error is mostly that of NH₃ and two alkanes, which it binds too weakly or not at all. In rev-vdW-DF2, 7 differences between them of over 0.2 eV (0.61 on average) were 25% off, and 100% had the right sign. So rev-vdW-DF2 missed our pass mark (0.2 eV and 25%, with differences under 50% off and 85% right in sign). Trends between faces are barely tested. No measured case had a halogen, a precursor or a large ligand, or was on Mo or a compound.", "In all 26 whole reactions that were checked against tabulated enthalpies (of metal halides, carbonyls and RuO₄), all four methods put the way from the gaseous precursor to the film too far uphill, by a mean 1.6 to 1.9 eV a molecule (47% to 57% of the mean size). Their spread doesn't show this error, and how it's shared among the steps is unknown.", "That check is of clean faces. Among spectators only two values were checked, water's binding among O on Ru and CO's barrier to burning among O on Rh (with 0.44 of a layer, against the measured 0.5), and the mean absolute error was 0.18 eV (20% of the mean size) in rev-vdW-DF2, 0.33 (37%) in r²SCAN+rVV10, 0.18 (21%) in optB88-vdW and 0.27 (30%) in RPBE. These are too few for a pass.", "A lower arrangement may exist. A fragment that is no step's reactant has seldom had such a start.", "Of 161 random states and tops on covered faces, a search twice as long from another seed found one lower by over 0.1 eV for 29 (18%), by 1.12 eV at most, and only a higher one for 25. It found one for 1 of the 2 that had none.", "In 14 random cases with no spin in the narrower cells, VASP's r²SCAN+rVV10 gave the saddles' heights over their two ends within 0.008 eV of this program's on average (1.0% of their mean size), and 0.04 eV at worst."], "search": "The learned potential PET-MAD relaxed 112 starts, and then 96 changes to the lowest. The starts brought the free molecule down onto the layer, so a lower form may lie behind a barrier. Another learned potential relaxed the lowest again, with more starts. DFT relaxed 4 of the proposed structures.", "reaction": "Ti(N(CH3)2)3Cp(g) → Ti(N(CH3)2)3(Cp)*", "its_energy_eV": {"covered": {"r²SCAN+rVV10": -1.63, "optB88-vdW": -1.59, "RPBE": 0.35, "signs": "differ, but only by RPBE's"}, "clean": {"rev-vdW-DF2": -1.24, "r²SCAN+rVV10": -1.36, "optB88-vdW": -1.38, "RPBE": 0.48}}, "rise_from_the_clean_face_eV": {"r²SCAN+rVV10": -0.27, "optB88-vdW": -0.21, "RPBE": -0.13, "signs": "agree"}, "in_rev-vdW-DF2": {"bonded": "N to 1 Si", "bonded_on_the_clean_face": "N to 1 Si", "bonds_to_the_slab_Å": {"N6–Si(l)": [1.94]}, "own_bonds_Å": {"Ti1–N6": 2.26, "C2–N6": 1.49, "N6–C7": 1.5, "Ti1–N15": 1.9, "C11–N15": 1.45, "N15–C16": 1.47, "Ti1–N24": 1.93, "C20–N24": 1.45, "N24–C25": 1.45, "Ti1–C29": 2.38, "Ti1–C31": 2.41, "C29–C31": 1.42, "Ti1–C33": 2.41, "C31–C33": 1.41, "Ti1–C35": 2.36, "C33–C35": 1.42, "Ti1–C37": 2.36, "C29–C37": 1.42, "C35–C37": 1.42}, "bader_charge_e": -0.04, "bader_charges_e": {"Ti1": 1.86, "C2": 0.27, "N6": -1.32, "C7": 0.26, "C11": 0.33, "N15": -1.08, "C16": 0.29, "C20": 0.34, "N24": -1.09, "C25": 0.33, "C29": -0.16, "C31": -0.14, "C33": -0.12, "C35": -0.14, "C37": -0.12}, "work_function_eV": {"the_layer_alone": 4.85, "with_it": 3.47}, "structure_Å": "Ti1 0.00 0.00 4.43; C2 -0.63 2.80 3.15; H3 -0.65 3.16 4.19; H4 -1.64 2.47 2.86; H5 -0.36 3.66 2.51; N6 0.36 1.70 2.99; C7 1.70 2.31 3.29; H8 2.51 1.60 3.08; H9 1.75 2.60 4.35; H10 1.86 3.20 2.67; C11 0.66 -2.95 3.52; H12 1.35 -3.61 4.07; H13 -0.37 -3.25 3.75; H14 0.83 -3.13 2.44; N15 0.91 -1.55 3.84; C16 2.33 -1.25 3.63; H17 2.57 -0.21 3.90; H18 2.97 -1.91 4.25; H19 2.61 -1.40 2.57; C20 1.99 -0.20 6.71; H21 2.22 -1.14 6.21; H22 2.93 0.36 6.87; H23 1.58 -0.43 7.72; N24 1.05 0.59 5.94; C25 0.67 1.79 6.67; H26 -0.08 2.38 6.12; H27 0.25 1.55 7.67; H28 1.54 2.44 6.83; C29 -2.17 0.70 5.08; H30 -2.36 1.75 5.31; C31 -2.33 0.08 3.82; H32 -2.68 0.55 2.90; C33 -1.99 -1.28 3.95; H34 -2.00 -2.01 3.14; C35 -1.60 -1.50 5.30; H36 -1.25 -2.45 5.72; C37 -1.73 -0.28 6.00; H38 -1.51 -0.12 7.06; Si(l) 0.41 1.26 1.09"}, "run_times": ["a search for a fragment's layers with the learned potential PET-MAD (136 atoms): 6,369 s on 16 vCPUs (AMD EPYC).", "anneals by molecular dynamics, and relaxations with a learned potential, and not DFT (112 atoms): 98 s on one shared H100.", "relaxations with a learned potential, and not DFT, 2 runs (112 to 150 atoms): 3 to 51 s each on one shared H100.", "rev-vdW-DF2 relaxation of a slab in our DFT code, 8 runs (112 to 150 atoms): 106 to 1,225 s each on 16 vCPUs (AMD EPYC, Intel Xeon).", "rev-vdW-DF2 single point on a slab in our DFT code, with a search for lower electronic states, 4 runs (112 to 150 atoms): 40 to 259 s each on 16 vCPUs (AMD EPYC).", "a search for a fragment's poses with the learned potential PET-MAD (150 atoms): 1,742 s on 16 vCPUs (Intel Xeon).", "r²SCAN+rVV10 single point on a slab in our DFT code, with a search for lower electronic states, 2 runs (112 to 150 atoms): 175 to 433 s each on 16 vCPUs (AMD EPYC, Intel Xeon).", "optB88-vdW single point on a slab in our DFT code, with a search for lower electronic states, 2 runs (112 to 150 atoms): 55 s each on 16 vCPUs (AMD EPYC).", "RPBE single point on a slab in our DFT code, with a search for lower electronic states, 2 runs (112 to 150 atoms): 42 to 52 s each on 16 vCPUs (AMD EPYC).", "rev-vdW-DF2 force constants of an adsorbate by finite differences in our DFT code, 7 runs (150 atoms): 817 to 2,670 s each on 16 vCPUs (AMD EPYC, Intel Xeon)."]}